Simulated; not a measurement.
{"formula": "La2Zn3", "space_group": "Fdd2", "property": "relaxed structure and formation energy", "method": {"name": "r²SCAN", "program": "dft", "known_error": "On alloys and other crystals with few anions or none in our tests, it missed measured formation enthalpies by 0.05 eV per atom and volumes by 1.5% on average. Its competing phases and elements may have used any of our builds. Put on one zero, their energies agreed within 0.13 meV per atom in nine of ten, but about one magnetic run in fifty ended in another state."}, "notes": ["The hull is built from a list of measured and predicted phases of these elements, in the same method. Most of those were relaxed by a learned potential and then loosely by DFT, which in a few left the potential's cell as it was.", "The states at the Fermi level are averaged over about 0.1 eV.", "A label such as Zn1 counts that element's sites, in the structure's order.", "The formation energy is relative to double hcp La and hcp Zn."], "caution": "Some of these results are doubtful; see the notes after them.", "values": {"formation_energy_eV_per_atom": -0.304, "energy_above_hull_meV_per_atom": 67, "cohesive_energy_eV_per_atom": 2.76, "band_gap_eV": 0.0, "states_at_fermi_level_per_eV_per_atom": 0.99, "unenhanced_sommerfeld_coefficient_mJ_per_K2_per_mol_of_atoms": 2.32, "density_g_per_cm3": 6.62, "volume_Å3_per_atom": 23.76, "magnetic_order": "none", "dimensions_of_bonding": 3, "is_polar": true, "nearest_neighbours_Å": {"Zn–Zn": 2.61, "La–Zn": 3.14}, "neighbours": {"La": "10 Zn at 3.14 to 3.67 Å and 5 La (1 at 3.59, 2 at 3.74 and 2 at 3.83 Å)", "Zn1": "4 Zn (2 at 2.61 and 2 at 2.67 Å) and 8 La at 3.38 to 3.67 Å [icosahedron]", "Zn2": "4 Zn (1 at 2.61, 1 at 2.67 and 2 at 2.88 Å) and 6 La at 3.14 to 3.28 Å"}, "lowest_mixture_of_other_formulas": [{"formula": "LaZn2", "space_group": "Imma", "share_of_atoms": 0.6, "formation_energy_eV_per_atom": -0.4, "structure_is_from": "the Materials Project"}, {"formula": "LaZn", "space_group": "Pm-3m", "share_of_atoms": 0.4, "formation_energy_eV_per_atom": -0.329, "structure_is_from": "the Materials Project"}], "energy_above_that_mixture_meV_per_atom": 67}, "structure": {"cell": {"a": 9.843, "b": 16.199, "c": 5.961}, "sites": [["La", "16b", 0.0848, 0.2032, 0], ["Zn", "8a", 0, 0, 0.2334], ["Zn", "16b", 0.0827, 0.1251, 0.4923]], "relaxed_in": "r²SCAN", "before_relaxation": {"source": "a guess, made by putting other elements into a known structure and scaling its cell", "space_group": "Fdd2", "cell": {"a": 10.579, "b": 14.804, "c": 6.081}, "sites": [["La", "16b", 0.0718, 0.1956, 0], ["Zn", "8a", 0, 0, 0.1298], ["Zn", "16b", 0.0636, 0.1156, 0.5252]]}}, "notes_on_the_results": {"notes": ["DFT reaches this structure both by itself and after a learned potential has taken the relaxation's first steps. No distortion of lower symmetry was looked for, except any that an order of spins or orbitals brings, so the crystal may be unstable against one.", "The crystal's relaxation moved far from the starting structure.", "Another structure of this formula, one from Alexandria in space group Cmcm, lies 33 meV per atom below the crystal. That structure has a formation energy of −0.337 eV per atom and 24.4 Å³ per atom, and is listed with 10 atoms in its primitive cell. On its own mesh of k-points, that structure's gap is zero in r²SCAN.", "No lower state came from starting with parallel or opposed spins."]}, "run_times": {"relaxation_and_ground_state": ["The learned potential PET-MAD, first guess at the structure, which DFT may not use (10 atoms): 15 s on 4 vCPUs (Intel Xeon).", "r²SCAN single point, 8 runs (10 atoms): from 19 s (135 k-points, light settings) to 86 s (135 k-points, spin-polarised, light settings) on 4 vCPUs (Intel Xeon), summing to 7.4 min.", "r²SCAN single point, 10 runs (spin-polarised, light settings): from 7 s (10 atoms, 135 k-points) to 49 s (20 atoms, 72 k-points) on 16 vCPUs, summing to 2.9 min.", "r²SCAN relaxation (10 atoms, 192 k-points, 5 steps): 25 s on 16 vCPUs (Intel Xeon).", "r²SCAN relaxation, 2 runs (10 atoms, 75 k-points): 21 s (2 steps) and 42 s (6 steps) on 4 vCPUs (Intel Xeon).", "r²SCAN single point with band energies (10 atoms, 245 k-points, bands at 176 k-points): 26 s on 16 vCPUs (Intel Xeon).", "Together these used 94 vCPU-minutes."]}}